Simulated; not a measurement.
{"formula": "Pr(HPO3)(H2PO2)·2H2O", "space_group": "P2_12_12_1", "property": "surface energy and band edges", "of": {"face": "(0 1 0)", "termination": "HO, with H at 0.36 Å beneath it as cut"}, "method": {"name": "r²SCAN+rVV10 on a slab, with HSE06 for the band edges that are marked so", "program": "our DFT code", "known_error": "In our tests on ten faces, ionisation energies were on average 0.4 eV off in HSE06 and 0.8 in r²SCAN, and up to 1.1 and 1.7 too low (MgO), and seven faces' affinities 0.3 and 0.4 eV off on average, and up to 0.9 and 1.2; the surface energy is untested."}, "notes": ["The band edges are the crystal's own, and leave out the face's states in the gap.", "Layers, chains or molecules can stay where the learned potential left them, with forces under the limit, so the outer atoms' moves are unsure.", "The cut parts a slightly buckled plane of atoms, and a face that ends in the whole plane can have very different values.", "The cut breaks 3.8 Pr–O (2.40 to 2.65 Å) and 3.8 P–O (1.51 to 1.54 Å) bonds per nm², besides 1.9 H···O (1.86 Å) hydrogen bonds, for the two new faces together.", "The band edges leave out the 4f levels of Pr, which may really lie in the gap and set the ionisation energy or the affinity.", "The slab is bare and stoichiometric. A learned potential (PET-OMat) chose its cut and starting positions, from which r²SCAN+rVV10 relaxed it, with its middle held. A reconstruction may have been missed.", "The remaining notes are on the crystal's structure and ground state.", "Pr is calculated as trivalent, with its 4f electrons held in the core, so their moment and levels are left out. Its PAW file is pslibrary's, regenerated with an added f projector that was set by agreement with VASP.", "Pr's filled 4f level can really lie above the anions' bands, and narrow the gap greatly.", "The gap in r²SCAN+rVV10 is usually too narrow, unless a real 4f level lies inside it."], "caution": "Some of these results are doubtful; see the notes after them.", "structure": {"cell": {"a": 6.6, "b": 7.153, "c": 16}, "sites": [["Pr", "4a", 0.1518, 0.16, 0.2285], ["H", "4a", -0.0198, 0.3476, 0.481], ["H", "4a", 0.0528, 0.7611, 0.5847], ["H", "4a", 0.142, 0.3018, 0.6163], ["H", "4a", 0.1994, 0.5576, 0.9876], ["H", "4a", 0.2103, 0.0059, 0.9113], ["H", "4a", 0.2365, 0.8485, 0.5351], ["H", "4a", 0.2354, 0.7801, 0.4042], ["P", "4a", 0.1452, 0.3997, 0.43], ["P", "4a", 0.1952, 0.3414, 0.6995], ["O", "4a", -0.0046, 0.8737, 0.7514], ["O", "4a", 0.0914, 0.5775, 0.3837], ["O", "4a", 0.1586, 0.4914, 0.1985], ["O", "4a", 0.1765, 0.8246, 0.2304], ["O", "4a", 0.1746, 0.13, 0.9321], ["O", "4a", 0.1727, 0.8406, 0.5904], ["O", "4a", 0.2069, 0.2316, 0.3785]], "relaxed_in": "r²SCAN+rVV10", "starting_structure": "a measured one from the Crystallography Open Database", "slab": {"atoms": 204, "thickness_A": 21.5, "surface_cell": {"a": 6.6, "b": 16.0, "gamma": 90.0}}}, "values": {"surface_energy_J_per_m2": 0.47, "ionisation_energy_eV": 7.33, "electron_affinity_eV": 1.38, "ionisation_energy_hse06_eV": 8.11, "electron_affinity_hse06_eV": 0.96, "gap_at_face_eV": 5.32, "filled_surface_states_above_valence_top_eV": 0.41, "empty_surface_states_below_conduction_bottom_eV": 0.23, "tensile_surface_stress_averaged_over_directions_N_per_m": 0.3, "outer_atoms_move_out_from_slab_middle_A": {"H": -0.46, "O": -0.17}}, "ground_state": {"method": "r²SCAN+rVV10", "program": "our DFT code", "energy_above_hull_meV_per_atom": 43, "magnetic_order_without_4f_moments": "none"}, "notes_on_the_results": {"notes": ["Relaxing forms new P–O bonds of 1.50 Å in place of severed ones.", "It moves O atoms by up to 1.9 Å, so the values are of a face that has rearranged, and may no longer end as it was cut."]}, "run_times": {"this_property": ["The learned potential PET-OMat, first guess at the structure, which DFT may not use (68 atoms): 20 s on 4 vCPUs (AMD EPYC).", "The learned potential PET-OMat, screening and relaxations of candidate slabs, 6 runs: from 10 s (at most 128 atoms) to 21 min (at most 200 atoms, 5 faces) on 16 vCPUs (AMD EPYC), summing to 48 min.", "Our DFT code, r²SCAN+rVV10 relaxation in a fixed cell, 5 runs (cell with vacuum): from 49 s (68 atoms, 9 k-points, 10 steps) to 4.6 min (136 atoms, 6 k-points, 11 steps) on 16 vCPUs, summing to 14 min.", "Our DFT code, r²SCAN+rVV10 single point, 10 runs: from 13 s (68 atoms, 4 k-points, cell with vacuum) to 2.6 min (204 atoms, 8 k-points, cell with vacuum) on 16 vCPUs (Intel Xeon), summing to 8.9 min.", "Our DFT code, r²SCAN+rVV10 single point with band energies, 4 runs: from 11 s (68 atoms, 12 k-points, bands at 1 k-point) to 5.1 min (204 atoms, 8 k-points, bands at 14 k-points, cell with vacuum) on 16 vCPUs (Intel Xeon), summing to 7.6 min.", "Our DFT code, HSE06 single point (68 atoms, 8 k-points): 1.8 min on 32 vCPUs (Intel Xeon).", "Our DFT code, HSE06 single point, 2 runs (cell with vacuum): 16 min (68 atoms, 4 k-points) and 46 min (136 atoms, 2 k-points) on 16 vCPUs (Intel Xeon).", "Together these used 38 vCPU-hours.", "These runs were for 3 cuts of its faces together."]}}